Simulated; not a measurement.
{"formula": "Tb6IrBr10", "space_group": "P-1", "property": "band gap", "method": {"name": "HSE06, without phonons or spin–orbit coupling, but for the values that name the coupling", "program": "our DFT code", "known_error": "We have no test on such magnets, and in our tests on 44 magnetic insulators of 3d metals HSE06 missed the measured gap by 0.7 eV on average."}, "notes": ["The least direct gap is taken within one spin.", "In our tests on eight semiconductors of Ru or Ir, HSE06's gaps were 0.3 eV wider than measured on average, and r²SCAN's were the nearer in six.", "HSE06's band edges were sought on its k-mesh, at points where the ground state's bands lie at or near their edges, and where its own levels pointed to a narrower gap. So a place that symmetry doesn't fix is usually taken from those bands, and is only rough.", "Real 4f levels can lie within the gap, and absorb light below it.", "That is with the moments along c, and is only an estimate, since a magnet's band edges may be other states in the two methods.", "Coordinates of k are in the reciprocal axes of the conventional cell.", "The remaining notes are on the crystal's structure and ground state.", "Tb is calculated as trivalent, with its 4f electrons held in the core, so their moment and levels are left out. Its PAW file is pslibrary's, regenerated with an added f projector that was set by agreement with VASP.", "The ground state's values with spin–orbit coupling are our DFT code's without it, plus the changes that VASP finds in r²SCAN, since our DFT code can't add it with our PAW files that hold 4f electrons in the core.", "r²SCAN+rVV10 can choose the wrong magnetic order, or give one to a crystal that really has none."], "caution": "The crystal's structure or ground state is in some doubt; see the notes after the results.", "values": {"band_gap_eV": 0.45, "gap_type": "indirect", "valence_top_at": "zone-boundary point k = (0.5, 0, 0)", "conduction_bottom_at": "zone-boundary point k = (0, 0.5, 0)", "least_direct_gap_eV": 0.54, "least_direct_gap_at": "near k = (0.31, −0.15, 0)", "band_gap_with_spin_orbit_eV": 0.46}, "structure": {"cell": {"a": 7.26, "b": 9.02, "c": 9.124, "alpha": 108.94, "beta": 97.29, "gamma": 106.22}, "sites": [["Tb", "2i", 0.0259, 0.7, 0.9069], ["Tb", "2i", 0.1251, 0.0439, 0.7456], ["Tb", "2i", 0.3753, 0.144, 0.1849], ["Ir", "1a", 0, 0, 0], ["Br", "2i", 0.0902, 0.3714, 0.8217], ["Br", "2i", 0.1968, 0.7292, 0.6386], ["Br", "2i", 0.2676, 0.088, 0.4637], ["Br", "2i", 0.3681, 0.4695, 0.2784], ["Br", "2i", 0.4483, 0.8172, 0.0871]], "relaxed_in": "r²SCAN+rVV10", "starting_structure": "a calculated one from the Materials Project"}, "ground_state": {"method": "r²SCAN+rVV10", "program": "our DFT code", "energy_above_hull_meV_per_atom": 0, "band_gap_eV": 0.09, "band_gap_with_spin_orbit_eV": 0.1, "magnetic_order_without_4f_moments": "ferromagnetic", "kind_of_order_is_decided_in_this_method": false}, "notes_on_the_results": {"notes": ["Both edges belong to the minority spin.", "The gap with spin–orbit coupling is HSE06's, plus the 0.01 eV that the coupling adds to the gap in VASP's r²SCAN on this structure.", "The coupling changes the ground state's gap, and its direct gaps on average, by so little that the bands are taken not to be inverted by it.", "The remaining notes are on the crystal's structure and ground state.", "The magnetic order is undecided, since no order with opposed spins was tried.", "The ground state's band edges weren't searched for again with spin–orbit coupling, so its gap with that may be too wide."]}, "run_times": {"this_property": ["Our DFT code, HSE06 single point with band energies, 2 runs (17 atoms, 18 k-points, spin-polarised): 12 min (bands at 10 k-points) and 14 min (bands at 14 k-points) on 32 vCPUs (AMD EPYC).", "Our DFT code, PBEsol+U single point (17 atoms, 8 k-points, spin-polarised): 24 s on 4 vCPUs (AMD EPYC).", "Our DFT code, HSE06 single point (17 atoms, 18 k-points, spin-polarised): 5.5 min on 32 vCPUs (AMD EPYC).", "Together these used 17 vCPU-hours."]}}